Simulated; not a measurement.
{"formula": "CuNi4Se8", "space_group": "F-43m", "property": "magnetic ground state among collinear orders", "method": {"name": "r²SCAN", "program": "dft", "known_error": "On metals of V to Ni other than oxides and halides in our tests, it told rightly whether a magnet has a net moment or is an antiferromagnet in 82 of 96, made strong magnets' net moments 14% too large on average, and gave moments to 13 of 22 that have no magnetic order. Its competing phases and elements may have used any of our builds. Put on one zero, their energies agreed within 0.13 meV per atom in nine of ten, but about one magnetic run in fifty ended in another state."}, "notes": ["The moments are spins alone, and a site's is that within a sphere whose radius is about 0.4 of its atom's shortest bond.", "The polarisation is averaged over about 0.1 eV.", "This is the lowest state found from seven collinear starts."], "caution": "Some of these results are doubtful; see the notes after them.", "structure": {"cell": {"a": 9.987}, "sites": [["Cu", "4a", 0, 0, 0], ["Ni", "16e", 0.3777, 0.3777, 0.3777], ["Se", "16e", 0.1363, 0.1363, 0.1363], ["Se", "16e", 0.6146, 0.6146, 0.6146]], "relaxed_in": "r²SCAN", "starting_structure": "a calculated one from the Alexandria database"}, "values": {"magnetic_order": "ferromagnetic", "kind_of_order_is_decided_in_this_method": false, "net_moment_μB_per_formula_unit": 0.23, "magnetisation_T": 0.011, "site_moments_μB": {"Ni": 0.06}, "spin_polarisation_at_fermi_level_percent": 8}, "ground_state": {"method": "r²SCAN", "program": "dft", "energy_above_hull_meV_per_atom": 12}, "notes_on_the_results": {"notes": ["Its moments are too faint for the states to be ranked, so the kind of order isn't decided.", "DFT often gives a metal weak moments that the real one lacks, so this one's may not be real."]}}